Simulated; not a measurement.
{"formula": "ScIrSi", "space_group": "Pnma", "property": "Seebeck coefficient against doping and temperature", "of": {"carriers": "holes"}, "method": {"name": "Boltzmann equation at a constant relaxation time, on HSE06's bands with spin–orbit coupling, as our own script fitted them to its levels and r²SCAN's", "program": "The DFT code and BoltzTraP2 26.3.1", "known_error": "In our tests on five undoped semimetals at 300 K, it had the wrong sign in two, and missed the measured coefficients by 8 to 79 μV/K, while it gave another, Fe₂VAl, a false gap of about 1 eV. In later tests with the DFT code on ScAs and WSi₂, whose bands overlap by over 1 eV, it had the right signs, and missed their small coefficients by up to 7 μV/K. Our only test on a doped crystal whose bands overlap by over 0.1 eV in r²SCAN was Cu₃SbSe₄, which is really a semiconductor, and there it missed measured coefficients by up to 370 μV/K."}, "notes": ["BoltzTraP2 interpolated the bands from 739 k-points that symmetry leaves distinct, and misses further points near the edges by about 2 meV.", "Each mass is that of one parabolic band with as many holes and the same conductivity or Seebeck coefficient. Those are of the holes alone, and count the undoped crystal's own among them.", "The values without an axis are for grains of all orientations side by side.", "While one sign of carrier conducts, the coefficient depends on how the relaxation time changes with energy, and not on its length. The second set of values has scattering in proportion to the density of states, which in doped crystals missed measurements by more, nearly always falling short, and sometimes had the wrong sign. Among undoped semimetals it had the measured sign in CoSi, NbP, NbAs, TaAs and ScAs, but on r²SCAN's bands not in Fe₂VAl.", "Doping only moves the Fermi level in the static crystal's bands, which is crude at 10²¹ per cm³. Phonon drag and polarons are left out, and whether the crystal can be so doped or so heated isn't calculated."], "caution": "Some of these results are doubtful; see the notes after them.", "values": {"net_doping_per_cm3": [1e+18, 1e+19, 1e+20, 1e+21], "seebeck_coefficient_microvolt_per_K": {"300 K": [11, 12, 16, 27], "600 K": [9, 10, 17, 44], "900 K": [2, 3, 10, 50]}, "seebeck_coefficient_with_scattering_by_density_of_states_microvolt_per_K": {"300 K": [14, 15, 22, 21], "600 K": [24, 25, 30, 31], "900 K": [22, 22, 26, 30]}, "seebeck_coefficient_by_axis_microvolt_per_K": {"a": {"300 K": [-53, -53, -50, 18], "600 K": [-90, -90, -85, -2], "900 K": [-117, -116, -113, -43]}, "b": {"300 K": [-29, -29, -20, 39], "600 K": [-42, -41, -30, 53], "900 K": [-44, -43, -34, 52]}, "c": {"300 K": [52, 51, 49, 24], "600 K": [73, 73, 72, 46], "900 K": [79, 79, 79, 62]}}, "conductivity_over_relaxation_time_1e18_per_ohm_m_s": {"300 K": [24, 24, 24, 41], "600 K": [28, 28, 28, 41], "900 K": [33, 33, 34, 42]}, "conductivity_over_relaxation_time_by_axis_1e18_per_ohm_m_s": {"a": {"300 K": [12, 11, 10, 8.8], "600 K": [14, 14, 13, 9.5], "900 K": [18, 18, 17, 11]}, "b": {"300 K": [21, 21, 20, 31], "600 K": [27, 27, 26, 33], "900 K": [34, 34, 33, 37]}, "c": {"300 K": [39, 39, 43, 82], "600 K": [43, 43, 46, 81], "900 K": [48, 48, 51, 79]}}, "undoped_seebeck_coefficient_microvolt_per_K": {"300 K": 11, "600 K": 9, "900 K": 2}, "undoped_seebeck_coefficient_with_scattering_by_density_of_states_microvolt_per_K": {"300 K": 14, "600 K": 24, "900 K": 22}, "undoped_seebeck_coefficient_by_axis_microvolt_per_K": {"a": {"300 K": -53, "600 K": -90, "900 K": -117}, "b": {"300 K": -29, "600 K": -42, "900 K": -44}, "c": {"300 K": 52, "600 K": 73, "900 K": 79}}, "undoped_conductivity_over_relaxation_time_1e18_per_ohm_m_s": {"300 K": 24, "600 K": 28, "900 K": 33}, "undoped_conductivity_over_relaxation_time_by_axis_1e18_per_ohm_m_s": {"a": {"300 K": 12, "600 K": 14, "900 K": 18}, "b": {"300 K": 21, "600 K": 27, "900 K": 34}, "c": {"300 K": 39, "600 K": 43, "900 K": 48}}, "undoped_carriers_of_each_sign_per_cm3": {"300 K": 2.6e+20, "600 K": 3.4e+20, "900 K": 4.5e+20}, "fermi_level_below_the_valence_band_top_eV": {"300 K": [0.15, 0.15, 0.16, 0.29], "600 K": [0.15, 0.15, 0.16, 0.29], "900 K": [0.15, 0.15, 0.16, 0.29]}, "conductivity_mass_in_electron_masses": {"300 K": [0.5, 0.5, 0.52, 0.7], "600 K": [0.58, 0.58, 0.59, 0.74], "900 K": [0.67, 0.67, 0.68, 0.81]}, "seebeck_mass_in_electron_masses": {"300 K": [1.1, 1.1, 1.1, 0.98], "600 K": [1.1, 1.1, 1.1, 1.0], "900 K": [1.1, 1.1, 1.1, 1.0]}, "highest_power_factor_over_relaxation_time_1e10_W_per_m_K2_s": {"300 K": 3.2, "600 K": 8.1, "900 K": 10}, "doping_at_that_power_factor_per_cm3": {"300 K": 8e+20, "600 K": 1e+21, "900 K": 1e+21}, "seebeck_coefficient_at_that_power_factor_microvolt_per_K": {"300 K": 30, "600 K": 44, "900 K": 50}, "overlap_of_these_bands_eV": 0.24}, "structure": {"cell": {"a": 6.473, "b": 4.058, "c": 7.268}, "sites": [["Sc", "4c", 0.0096, 0.25, 0.1866], ["Ir", "4c", 0.1601, 0.25, 0.5602], ["Si", "4c", 0.2904, 0.25, 0.8797]], "relaxed_in": "r²SCAN", "starting_structure": "a calculated one from the Materials Project"}, "ground_state": {"method": "r²SCAN", "program": "dft", "energy_above_hull_meV_per_atom": 0, "magnetic_order": "none"}, "notes_on_the_results": {"notes": ["The bands are r²SCAN's, corrected by a fit to HSE06's own levels at 64 k-points. Near the edges the fit misses a point that is left out of it by about 17 meV, on average.", "The bands have an overlap of 0.24 eV, against an overlap of 0.44 eV in r²SCAN with spin–orbit coupling. A narrow gap or an overlap can change much with the method, and these results with it. HSE06 was made self-consistent on a thin k-mesh, which can widen a narrow gap by about 0.05 eV.", "Within 0.3 eV of their top, the valence bands have maxima at Γ (one valley) and at the zone-boundary point k = (0.5, 0, 0) (one valley, shared by 2 bands, 0.06 eV lower). Here k is in the reciprocal axes of the conventional cell. Valleys with a barrier of under 15 meV between them count as one.", "If the real crystal has a gap, even HSE06 may leave it too narrow or closed, since the structure was relaxed without one, which can move the bonds that set it.", "The undoped crystal's own electrons and holes change the coefficient by 10 μV/K or more up to 10²⁰ per cm³ at 300 K, up to 10²¹ at 600 K and up to 10²¹ at 900 K, and the second set's often at heavier doping and lower temperature too. Those values hang on the overlap, and on giving electrons and holes the same relaxation time.", "The undoped values hang on the overlap, and the coefficient above all on the assumption that electrons and holes have the same relaxation time.", "The highest power factor is sought among the dopings of 10¹⁷ to 10²¹ per cm³ that give the coefficient the carriers' own sign, and leave the Fermi level within 0.5 eV of the overlap. At 600 and 900 K it is still rising at one of those limits. At 300, 600 and 900 K its coefficient is under 100 μV/K in size, so the carriers' own conduction of heat would leave a poor thermoelectric."]}, "run_times": {"this_property": ["r²SCAN+SOC single point with band energies, 14 runs (12 atoms, 280 k-points): from 25 s (bands at 10 k-points) to 47 s (bands at 84 k-points) on 16 vCPUs (AMD EPYC), summing to 8.4 min.", "Gaussian-process model of a hybrid's correction to the bands, 5 runs: 2 s each on 4 vCPUs (Intel Xeon), summing to 10 s.", "HSE06+SOC single point with band energies, 4 runs (12 atoms, 24 k-points, light settings): from 7.4 min (bands at 12 k-points) to 13 min (bands at 18 k-points) on 16 vCPUs (AMD EPYC), summing to 37 min.", "BoltzTraP2, band interpolation and Boltzmann transport (12 atoms, 8 bands, 739 irreducible k-points): 21 s on 4 vCPUs (Intel Xeon).", "BoltzTraP2, band interpolation and search for valleys (12 atoms, 8 bands, 739 irreducible k-points): 19 s on 4 vCPUs (Intel Xeon).", "Together these used 12 vCPU-hours."]}}